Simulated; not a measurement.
{"formula": "ScAl3", "space_group": "Pm-3m", "property": "the elastic constants, and the bulk, shear and Young's moduli", "method": {"name": "small strains, starting from the crystal as relaxed in MS2", "program": "VASP 6.6.1", "run_in": "MS2", "as_run": ["VASP strained the relaxed crystal, in MS2."], "in_general": "The cell is strained slightly along each independent direction, its atoms are relaxed, and the elastic constants are read from the stresses, in the ground state's own method and magnetic order. The moduli are Hill's means for a dense polycrystal at 0 K. They say how a perfect crystal gives at first, and nothing of when it yields or breaks. Our DFT code, VASP or ABINIT gives the forces and stresses, and our own scripts fit the constants to them. Outside our DFT code they also relax the atoms, and they correct VASP's stress for its cutoff."}, "notes": ["VASP strained the relaxed crystal, in MS2."], "values": {"bulk_modulus_in_GPa": 92, "shear_modulus_in_GPa": 72, "Young's_modulus_in_GPa": 171}, "structure": {"cell": {"a": 4.083}, "sites": [["Sc", "1a", 0, 0, 0], ["Al", "3c", 0, 0.5, 0.5]], "relaxed_in": "MS2", "starting_structure": "a calculated one from the Materials Project"}, "notes_on_the_results": {"notes": ["Elastic constants in GPa (atoms relaxed under strains of about 2%): C₁₁ = 193, C₁₂ = 42.1, C₄₄ = 69.8.", "A polycrystal, by Hill's mean: bulk modulus 92.3 GPa, shear modulus 72.0 GPa, Young's modulus 171 GPa, Poisson's ratio 0.19."]}, "run_times": {"this_calculation": ["The learned potential PET-OMat, finite-difference Hessian to precondition DFT's relaxation, 2 runs (4 atoms): 1 s each on 4 vCPUs (AMD EPYC).", "VASP, MS2 relaxation in a fixed cell for the elastic constants, 2 runs (4 atoms, 18×18×18 k-mesh, 1 step): 3.5 to 3.6 min each on 16 vCPUs (AMD EPYC).", "Together these used 1.9 vCPU-hours."]}}